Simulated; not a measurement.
{"formula": "RbSn2Br5", "space_group": "I4/mcm", "property": "orbital make-up of the electronic states", "method": {"name": "r²SCAN+rVV10, with Löwdin's projections of the states", "program": "our DFT code", "known_error": "In our tests on 61 crystals, our DFT code and VASP agreed within 0.05 eV on a centre and 1 point on a share nine times in ten, but another choice of orbitals often changes a share by 10 to 60% of itself, and typically moves a centre by 0.1 eV, or by 0.3 for an early metal's d and 0.7 for a metal's p."}, "notes": ["Our DFT code projects the states on free atoms' orbitals, made orthogonal by Löwdin's method, and our own script averages over energy, so counts and shares are approximate.", "A shell's centre is the mean energy of the middle 80% of its filled states, over all its element's atoms, and its marks are the means around their 10% and 90% points. Its count includes its share of the bonds, so a formally empty shell has one too.", "Energies are from the valence-band top, and states are counted down to −17 eV. A shell may have gaps between its marks, so its centre is a mean and needn't be a level. Weight in a distant band can pull a mark far out, and the centre too.", "The shares of the highest filled and the lowest empty state are means over any states that are degenerate with them. Those within 0.3 eV can differ, since a flatter band nearby can outweigh that state.", "The rest of the states lies in shells that aren't named, such as most elements' outer s, or in no orbital, as between the atoms. Most metals' empty p shells aren't projected on, so their neighbours' counts and shares take in part of that weight.", "These states are calculated without spin–orbit coupling, which would split Br 4p, Rb 4p and Sn 5p.", "The remaining notes are on the crystal's structure and ground state.", "The gap of a halide in r²SCAN+rVV10 is typically 25 to 35% too narrow, by our tests."], "structure": {"cell": {"a": 8.355, "c": 14.604}, "sites": [["Rb", "4a", 0, 0, 0.25], ["Sn", "8h", 0.1777, 0.6777, 0], ["Br", "4c", 0, 0, 0], ["Br", "16l", 0.1605, 0.6605, 0.364]], "relaxed_in": "r²SCAN+rVV10", "starting_structure": "a calculated one from the Materials Project"}, "values": {"filled_shells": {"Rb 4p": {"electrons_per_atom": 6.0, "centre_eV": -9.59, "lower_mark_eV": -9.6, "upper_mark_eV": -9.6}, "Sn 5s": {"electrons_per_atom": 1.9, "centre_eV": -4.77, "lower_mark_eV": -7.0, "upper_mark_eV": -0.3}, "Sn 5p": {"electrons_per_atom": 1.5, "centre_eV": null, "lower_mark_eV": null, "upper_mark_eV": -1.1}, "Br 4p": {"electrons_per_atom": 5.4, "centre_eV": -1.88, "lower_mark_eV": -3.8, "upper_mark_eV": -0.7}}, "shares_within_0.3_eV_of_the_valence_band_top_percent": {"Br 4p": 69, "Sn 5s": 24, "Sn 5p": 6, "the rest": 1}, "shares_within_0.3_eV_of_the_conduction_band_bottom_percent": {"Sn 5p": 92, "Br 4p": 4, "the rest": 4}, "shares_of_the_highest_filled_state_percent": {"Br 4p": 69, "Sn 5s": 25, "Sn 5p": 5, "the rest": 1}, "shares_of_the_lowest_empty_state_percent": {"Sn 5p": 96, "the rest": 3}}, "ground_state": {"method": "r²SCAN+rVV10", "program": "our DFT code", "energy_above_hull_meV_per_atom": 0, "magnetic_order": "none"}, "notes_on_the_results": {"notes": ["Part of Sn 5p lies far down, among the s bands, which pull its lower mark down to −13.8 eV, and can pull its centre too, which comes out at −3.86 eV, so neither is given as a value.", "The highest energy at which Rb 4p holds most of the states is −9.50 eV, and the next band begins 2.95 eV above that."]}, "run_times": {"this_property": ["Our DFT code, r²SCAN+rVV10 single point with density of states (16 atoms, 4×4×4 k-mesh, 8×8×8 k-mesh for the density of states): 32 s on 16 vCPUs (AMD EPYC)."]}}